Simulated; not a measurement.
{"formula": "La4GeSb2Se", "space_group": "P2/m", "property": "Mössbauer parameters", "of": {"nucleus": "121Sb"}, "method": {"name": "r²SCAN+rVV10", "program": "dft", "known_error": "In our tests its isomer shifts missed 16 measured ones by 0.5 mm/s on average, and its quadrupole couplings missed 83 measured ones of various elements, three of them Sb's, by 10% in the median."}, "notes": ["The parameters are for atoms at rest. Velocities are for the γ ray of 37.13 keV. The coupling is eQVzz, for the ground level's tabulated quadrupole moment Q of −543 mb (Stone, IAEA, INDC(NDS)-0833, 2021). A site's number counts its element's sites in the structure's order.", "The isomer shift is against InSb, from the density at the nucleus by a straight line that is fitted to the measured shifts of 16 sites. In our tests that line put InSb itself at +0.47 mm/s, and not at zero. How well it ranks similar crystals hasn't been tested.", "Spin–orbit coupling is left out, which can move the gradients at and beside Sb. In our tests it moved some heavy elements' by next to nothing, and Bi's in Bi₂Se₃ by over half.", "Where the asymmetry is near 1, the signs and Vzz's axis say little."], "structure": {"cell": {"a": 7.77, "b": 4.494, "c": 7.799, "beta": 109.35}, "sites": [["La", "2m", 0.2469, 0, 0.7604], ["La", "2n", 0.2421, 0.5, 0.2369], ["Ge", "1a", 0, 0, 0], ["Sb", "1f", 0, 0.5, 0.5], ["Sb", "1g", 0.5, 0, 0.5], ["Se", "1e", 0.5, 0.5, 0]], "relaxed_in": "r²SCAN+rVV10", "starting_structure": "a calculated one from the Alexandria database"}, "values": {"sites": {"Sb1": {"isomer_shift_mm_per_s": 1.11, "quadrupole_coupling_mm_per_s": -0.72, "Vzz_1e21_V_per_m2": 1.64, "asymmetry": 0.91, "Vzz_axis": "at 46° to its shortest bond (to La)"}, "Sb2": {"isomer_shift_mm_per_s": 0.9, "quadrupole_coupling_mm_per_s": -0.83, "Vzz_1e21_V_per_m2": 1.9, "asymmetry": 0.69, "Vzz_axis": "along c"}}, "mean_isomer_shift_mm_per_s": 1.01}, "ground_state": {"method": "r²SCAN+rVV10", "program": "dft", "energy_above_hull_meV_per_atom": 19, "magnetic_order": "none"}, "notes_on_the_results": {"notes": ["By Löwdin's projections, Sb1's valence shell holds 1.52 s and 3.88 p electrons, of which the p orbital along the axis of Vzz holds 1.30 electrons, and the two across it 1.29 each on average; Sb2's valence shell holds 1.55 s and 3.86 p electrons, of which the p orbital along the axis of Vzz holds 1.29 electrons, and the two across it 1.28 each on average. These counts move charge from anions to cations, so they compare only between sites with like neighbours, and to about 0.03 electron. In our tests an imbalance of under 0.2 electron followed the gradient poorly. In a few test crystals an s electron was worth about −19 mm/s of shift, and a p electron +1."]}, "run_times": {"this_property": ["r²SCAN+rVV10 single point with electric field gradients, 2 runs (8 atoms): 21 s (686 k-points) and 40 s (1,458 k-points) on 16 vCPUs (AMD EPYC).", "r²SCAN+rVV10 single point (8 atoms, 336 k-points): 22 s on 16 vCPUs (AMD EPYC).", "Together these used 22 vCPU-minutes."]}}